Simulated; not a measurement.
{"material": "amorphous Ba₀.₅Ta₀.₅O₁.₂₇N₀.₃₂ on 4H-SiC", "family": "amorphous insulators on GaN and silicon carbide", "design": {"channel": "4H-SiC", "host": "Ba", "guest": "Ta", "share": 0.5, "nitrogen": 0.2}, "what": "one cell of amorphous Ba₀.₅Ta₀.₅O₁.₂₇N₀.₃₂", "formula": "Ba18Ta18N12O45", "method": "Quenched from the melt with the learned potential PET-MAD, which also gave the vibrations, and relaxed with its cell in r²SCAN (our DFT code). The gap with vibrations is from one snapshot, so its difference from the gap at rest is noisy. A gap is at Γ. It passes over one filled level for every 20 anions, and up to as many empty ones that are spread over fewer than ten atoms. The optical permittivity is from r²SCAN in VASP.", "check_against_measurements": {"summary": "Barriers for holes were compared with 18 photoemission values from three groups, mostly of simple oxides on GaN. A change of insulator within one group's values was 0.63 eV off, against 1.03 eV for predicting no change, but among the metal oxides alone it was hardly better than predicting no change. Barriers for electrons failed the same check (1.6 eV off, no better than no change), and oxynitrides, the interface's own dipole and the other properties are unchecked.", "properties": {"barrier for holes": {"bar": "missed, with an error in a change of 0.63 eV, where 0.5 was allowed and predicting no change gives 1.03", "least_change_taken_as_resolved": "0.65 eV"}}, "failed": {"barrier for electrons": "an error in a change of 1.63 eV, against a bar of 0.50 and 1.60 for predicting no change"}}, "known_limit": "Against 12 measured cases on GaN and SiC, ten of this method's conduction edges were within about 0.8 eV, as often high as low. MgO's was about 3 eV too low, and that of an oxide of Al and Ti 1.5 eV too high. So a change in the barrier for electrons between insulators was no better than predicting none.", "caveats": ["By our own rule, a cell is partly crystallised if its cations' strongest Bragg peak is over half a perfect crystal's. Glassy ones have 0.15 to 0.4 of it, and some lie between.", "The hybrid's gaps of these glasses can miss those of real films by about 2 eV either way. Silica's is 9.9 eV against a measured 8.9 (Afanas'ev and Stesmans, 2000), and MgO's barriers on GaN are 2.3 eV for holes and 0.1 for electrons, against a measured 1.2 and 2.8 (Supardan and colleagues, 2019)."], "quench_ps": 13.8, "partly_crystallised": false, "density_g_cm3": 5.97, "optical_permittivity_zz": 3.544, "gap_ev": {"r2scan": 3.292, "hse06": 4.061, "dielectric_dependent_pbe0": 5.046, "dielectric_dependent_pbe0_with_vibrations": 5.047}, "cations": {"Ba": {"anions_around": 6.111, "median_bond_angstrom": 2.748}, "Ta": {"anions_around": 4.611, "median_bond_angstrom": 1.913}}, "largest_force_left_ev_angstrom": 0.046, "structure_from_learned_potential": {"lattice_angstrom": [[12.234, 0.0, 0.0], [0.0, 12.234, 0.0], [0.0, 0.0, 12.234]], "sites_fractional": [["Ta", 0.1418, 0.917, 0.8859], ["Ba", 0.4729, 0.3916, 0.261], ["N", 0.1548, 0.6499, 0.2728], ["Ba", 0.2452, 0.0339, 0.3968], ["O", 0.1318, 0.4083, 0.2113], ["N", 0.25, 0.0106, 0.8132], ["O", 0.6673, 0.3699, 0.423], ["Ba", 0.8367, 0.6891, 0.9378], ["O", 0.7699, 0.9225, 0.6912], ["Ta", 0.1933, 0.5382, 0.1638], ["N", 0.7627, 0.7566, 0.1706], ["O", 0.3905, 0.7822, 0.6179], ["Ba", 0.8193, 0.0687, 0.8484], ["O", 0.5059, 0.7308, 0.0797], ["O", 0.613, 0.9081, 0.1417], ["O", 0.9349, 0.9021, 0.1365], ["O", 0.7652, 0.8969, 0.9625], ["N", 0.9211, 0.6689, 0.7304], ["O", 0.4269, 0.3767, 0.6517], ["O", 0.1485, 0.5705, 0.0242], ["Ba", 0.5679, 0.5446, 0.9867], ["O", 0.3906, 0.1696, 0.686], ["Ta", 0.1972, 0.7145, 0.4089], ["O", 0.366, 0.9711, 0.0426], ["Ta", 0.379, 0.0945, 0.1334], ["O", 0.1554, 0.9346, 0.2377], ["Ta", 0.8654, 0.3652, 0.9214], ["O", 0.2552, 0.1679, 0.1758], ["O", 0.5652, 0.7947, 0.3341], ["Ta", 0.3618, 0.2854, 0.5478], ["Ba", 0.0226, 0.2622, 0.6787], ["Ta", 0.3047, 0.1557, 0.8162], ["Ta", 0.7905, 0.2838, 0.412], ["Ta", 0.8723, 0.1764, 0.1605], ["O", 0.639, 0.6913, 0.8683], ["O", 0.344, 0.5182, 0.1579], ["Ta", 0.5029, 0.0602, 0.6111], ["O", 0.2038, 0.6015, 0.5117], ["O", 0.0057, 0.41, 0.8967], ["Ba", 0.1118, 0.4248, 0.4286], ["Ba", 0.9958, 0.8582, 0.6349], ["Ta", 0.0712, 0.9718, 0.1208], ["O", 0.8265, 0.2958, 0.7916], ["O", 0.9028, 0.0875, 0.6259], ["N", 0.5126, 0.1924, 0.1364], ["Ba", 0.3175, 0.8054, 0.1572], ["O", 0.7803, 0.4845, 0.9613], ["O", 0.7539, 0.1422, 0.4458], ["N", 0.5227, 0.9434, 0.5067], ["O", 0.619, 0.0983, 0.9216], ["O", 0.2248, 0.9494, 0.5909], ["Ta", 0.6064, 0.7369, 0.1952], ["Ta", 0.4698, 0.801, 0.4688], ["Ta", 0.7667, 0.9086, 0.1114], ["N", 0.8773, 0.2429, 0.0213], ["O", 0.8124, 0.9209, 0.4679], ["O", 0.6019, 0.5839, 0.2243], ["N", 0.2023, 0.8005, 0.7887], ["O", 0.9013, 0.6338, 0.4838], ["Ba", 0.6792, 0.7362, 0.683], ["Ta", 0.3019, 0.8888, 0.7007], ["Ba", 0.1333, 0.2688, 0.0374], ["Ba", 0.538, 0.8946, 0.9289], ["O", 0.3618, 0.3917, 0.438], ["O", 0.0253, 0.4711, 0.6425], ["N", 0.777, 0.0602, 0.1692], ["O", 0.1128, 0.0529, 0.9941], ["O", 0.0114, 0.1149, 0.1827], ["N", 0.3831, 0.1822, 0.9482], ["O", 0.753, 0.5182, 0.6292], ["O", 0.9055, 0.337, 0.4904], ["O", 0.4007, 0.0133, 0.2615], ["Ba", 0.1116, 0.5806, 0.8178], ["Ba", 0.3826, 0.5687, 0.6014], ["Ba", 0.5997, 0.0392, 0.3135], ["Ta", 0.7758, 0.0241, 0.5757], ["N", 0.6428, 0.1091, 0.6412], ["O", 0.5436, 0.6691, 0.5157], ["O", 0.0047, 0.9353, 0.8302], ["O", 0.445, 0.1646, 0.4887], ["N", 0.3339, 0.791, 0.3909], ["O", 0.1312, 0.8488, 0.0299], ["Ba", 0.7021, 0.5779, 0.4154], ["Ba", 0.9241, 0.7953, 0.3324], ["O", 0.4506, 0.9624, 0.7269], ["Ba", 0.6403, 0.3376, 0.7017], ["O", 0.8358, 0.2892, 0.2646], ["Ta", 0.902, 0.5633, 0.6221], ["Ta", 0.5349, 0.2093, 0.9798], ["O", 0.2112, 0.2615, 0.5481], ["O", 0.5773, 0.3426, 0.9174], ["O", 0.0928, 0.816, 0.4487], ["O", 0.1875, 0.2484, 0.819]]}, "structure_after_r2scan": {"lattice_angstrom": [[12.306, 0.283, 0.099], [0.283, 12.11, 0.064], [0.099, 0.064, 12.358]], "sites_fractional": [["Ta", 0.1473, 0.9029, 0.8953], ["Ba", 0.3683, 0.3801, 0.2102], ["N", 0.1292, 0.6639, 0.2712], ["Ba", 0.2531, 0.0276, 0.4043], ["O", 0.1454, 0.426, 0.1946], ["N", 0.2379, 0.0086, 0.8152], ["O", 0.7068, 0.335, 0.4838], ["Ba", 0.8568, 0.7008, 0.9299], ["O", 0.7369, 0.9366, 0.7333], ["Ta", 0.1525, 0.5708, 0.1428], ["N", 0.7723, 0.7611, 0.1844], ["O", 0.4023, 0.7838, 0.6235], ["Ba", 0.8492, 0.0663, 0.8693], ["O", 0.5273, 0.7438, 0.0775], ["O", 0.6242, 0.9207, 0.1483], ["O", 0.9442, 0.8991, 0.1639], ["O", 0.785, 0.9003, 0.9784], ["N", 0.925, 0.6682, 0.7134], ["O", 0.4288, 0.387, 0.6276], ["O", 0.069, 0.5943, 0.0199], ["Ba", 0.5889, 0.5578, 0.9845], ["O", 0.378, 0.1789, 0.6704], ["Ta", 0.1814, 0.7268, 0.4017], ["O", 0.3722, 0.969, 0.04], ["Ta", 0.3875, 0.0966, 0.1224], ["O", 0.1768, 0.9509, 0.2337], ["Ta", 0.8673, 0.3646, 0.9173], ["O", 0.2737, 0.1991, 0.1546], ["O", 0.5545, 0.8055, 0.3292], ["Ta", 0.3548, 0.2974, 0.5337], ["Ba", 0.0345, 0.2482, 0.686], ["Ta", 0.3154, 0.1431, 0.8102], ["Ta", 0.8214, 0.2482, 0.4327], ["Ta", 0.8749, 0.1848, 0.1691], ["O", 0.6544, 0.7073, 0.8662], ["O", 0.299, 0.5722, 0.1086], ["Ta", 0.4894, 0.0673, 0.5995], ["O", 0.1772, 0.6184, 0.5093], ["O", 0.0102, 0.3915, 0.8845], ["Ba", 0.0987, 0.4352, 0.4251], ["Ba", 0.0124, 0.857, 0.6399], ["Ta", 0.0745, 0.9662, 0.1296], ["O", 0.8262, 0.2903, 0.7947], ["O", 0.8976, 0.0677, 0.6531], ["N", 0.5145, 0.1928, 0.1273], ["Ba", 0.3343, 0.8046, 0.159], ["O", 0.791, 0.4946, 0.9527], ["O", 0.7884, 0.1023, 0.45], ["N", 0.4923, 0.9494, 0.4979], ["O", 0.646, 0.1124, 0.9183], ["O", 0.2185, 0.9371, 0.5969], ["Ta", 0.6164, 0.7439, 0.1986], ["Ta", 0.4662, 0.7992, 0.4628], ["Ta", 0.7769, 0.9137, 0.1252], ["N", 0.8796, 0.2515, 0.0288], ["O", 0.8014, 0.8811, 0.525], ["O", 0.6125, 0.5923, 0.227], ["N", 0.2196, 0.7913, 0.7975], ["O", 0.9002, 0.5954, 0.4688], ["Ba", 0.6806, 0.7385, 0.6744], ["Ta", 0.3059, 0.8866, 0.7052], ["Ba", 0.1207, 0.2607, 0.0291], ["Ba", 0.5661, 0.9055, 0.9217], ["O", 0.3415, 0.3996, 0.4181], ["O", 0.0196, 0.4558, 0.6436], ["N", 0.7844, 0.0685, 0.1782], ["O", 0.0927, 0.0431, 0.9935], ["O", 0.0153, 0.1188, 0.185], ["N", 0.4054, 0.1653, 0.932], ["O", 0.7524, 0.5177, 0.6372], ["O", 0.9495, 0.2852, 0.4918], ["O", 0.4029, 0.0246, 0.2557], ["Ba", 0.1067, 0.5667, 0.8106], ["Ba", 0.3671, 0.5799, 0.5851], ["Ba", 0.5953, 0.0575, 0.3166], ["Ta", 0.769, 0.0105, 0.6044], ["N", 0.6304, 0.109, 0.6166], ["O", 0.5447, 0.6655, 0.5065], ["O", 0.0085, 0.8978, 0.8456], ["O", 0.4342, 0.1719, 0.4733], ["N", 0.3286, 0.7779, 0.3954], ["O", 0.1473, 0.8434, 0.043], ["Ba", 0.6927, 0.5369, 0.4145], ["Ba", 0.9042, 0.7821, 0.3538], ["O", 0.4405, 0.9787, 0.7274], ["Ba", 0.641, 0.3323, 0.6971], ["O", 0.8347, 0.2882, 0.2834], ["Ta", 0.8993, 0.554, 0.6182], ["Ta", 0.545, 0.214, 0.973], ["O", 0.2065, 0.2783, 0.549], ["O", 0.5691, 0.355, 0.9169], ["O", 0.0832, 0.8406, 0.4377], ["O", 0.2051, 0.2473, 0.8259]]}, "run_times": ["r²SCAN and HSE06 on the channel's crystal in our DFT code (8 atoms): 8 s on 16 vCPUs (Intel Xeon).", "melt, quench and vibrations of the glass with PET-MAD, 6 runs (93 atoms): 773 to 3,819 s each on 4 vCPUs (AMD EPYC, Intel Xeon).", "r²SCAN relaxation of the glass in our DFT code, 6 runs (93 atoms): 289 to 1,192 s each on 16 vCPUs (Intel Xeon).", "levels of the glass in our DFT code, once with HSE06 and twice with dielectric-dependent PBE0, 6 runs (93 atoms): 392 to 737 s each on 16 vCPUs (Intel Xeon).", "melt and quench of the insulator on the channel with PET-MAD, 10 runs (267 atoms): 1,171 to 1,638 s each on 16 vCPUs (AMD EPYC).", "r²SCAN relaxation of the stack in our DFT code, 10 runs (363 atoms): 217 to 881 s each on 16 vCPUs (Intel Xeon)."]}